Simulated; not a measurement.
{"formula": "BaNp(PO4)2", "space_group": "C2/c", "property": "Mössbauer parameters", "of": {"nucleus": "237Np"}, "method": {"name": "r²SCAN", "program": "dft", "known_error": "In our tests its isomer shifts missed 6 measured ones by 6 mm/s on average, of a range of 92."}, "notes": ["The parameters are for atoms at rest. They are calculated with harder PAW data than usual. Velocities are for the γ ray of 59.54 keV. They are calculated without the U, on the structure and in the magnetic order that r²SCAN+U gave. The coupling is eQVzz, for the ground level's tabulated quadrupole moment Q of +3886 mb (Stone, IAEA, INDC(NDS)-0833, 2021).", "The isomer shift is against NpAl₂, from the density at the nucleus by a straight line that is fitted to the measured shifts of 6 sites. So few sites, of which only one is in a metal, make the known error itself unsure. The one of Np(VI) was missed by 16 mm/s when it was left out of the fit. We haven't compared this nucleus's calculated couplings with measured ones.", "Spin–orbit coupling is left out, which can move the gradients at and beside Np. In our tests it moved some heavy elements' by next to nothing, and Bi's in Bi₂Se₃ by over half.", "The gradients are those of the magnetic state, whose order, uneven filling of the orbitals or slight distortion can give a site a gradient or an asymmetry that the structure's symmetry forbids.", "The remaining notes are on the crystal's structure and ground state.", "The ground state's moments on neptunium are the spins alone, without the orbital moments that spin–orbit coupling brings. The real moments on neptunium, and their order, may be quite different, or they may vanish.", "With spin–orbit coupling a gap in r²SCAN+U is usually too narrow, so it needn't be nearer the real one than the gap without.", "r²SCAN+U can choose the wrong magnetic order, or give one to a crystal that really has none."], "caution": "The crystal's structure or ground state is in some doubt; see the notes after the results.", "structure": {"cell": {"a": 12.663, "b": 5.399, "c": 9.465, "beta": 102.38}, "sites": [["Ba", "4c", 0.25, 0.25, 0], ["Np", "4e", 0, 0.1848, 0.25], ["P", "8f", 0.0876, 0.2618, 0.6106], ["O", "8f", 0.0313, 0.1857, 0.9097], ["O", "8f", 0.1089, 0.4838, 0.1845], ["O", "8f", 0.122, 0.2806, 0.4639], ["O", "8f", 0.1511, 0.0526, 0.7035]], "relaxed_in": "r²SCAN+U (U = 1 eV on Np)", "starting_structure": "a calculated one from the Materials Project"}, "values": {"sites": {"Np": {"isomer_shift_mm_per_s": -4, "quadrupole_coupling_mm_per_s": null}}}, "ground_state": {"method": "r²SCAN+U", "program": "dft", "energy_above_hull_meV_per_atom": 0, "magnetic_order": "antiferromagnetic", "kind_of_order_is_decided_in_this_method": false}, "notes_on_the_results": {"notes": ["At Np the calculation gives a quadrupole coupling eQVzz of +51.12 mm/s, from Vzz = +26.1 at 55° to its shortest bond (to O) and η = 0.19, with Vzz in 10²¹ V/m².", "No quadrupole coupling is given as a value, since the f shell may be partly filled, and this calculation can't be relied on for which of its orbitals are filled.", "No hyperfine field is given, since at Np it usually comes mostly from the 5f electrons' orbital moment, which needs spin–orbit coupling.", "The remaining notes are on the crystal's structure and ground state.", "The magnetic order is undecided, since the lowest states are too close to rank with confidence.", "The gap depends on the order: in r²SCAN+U and on the same k-points, another state, with a net moment of 3.0 μB per formula unit, has a gap that is 0.12 eV narrower.", "The electrons with a U may settle in several states, and this is the lowest that a search found in this cell."]}, "run_times": {"this_property": ["r²SCAN single point (24 atoms, 30 k-points, spin-polarised): 72 s on 4 vCPUs (AMD EPYC).", "r²SCAN single point (24 atoms, 120 k-points, spin-polarised): 54 s on 16 vCPUs (AMD EPYC).", "r²SCAN single point with electric field gradients (24 atoms, 120 k-points, spin-polarised, 800 eV cutoff): 2.9 min on 16 vCPUs (AMD EPYC).", "Together these used 65 vCPU-minutes."]}}